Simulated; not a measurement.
{"formula": "WO3", "space_group": "P2_1/c", "property": "relaxed structure and ground state", "method": {"name": "r²SCAN0", "program": "dft", "in_general": "The crystal is relaxed with density functional theory in a plane-wave PAW code, using r²SCAN0, a hybrid of r²SCAN with a quarter of exact exchange, with spin. DFT starts from a learned potential's guess (PET-MAD or PET-OMat) where that lies near the starting structure, and from the starting structure too where the guess goes far. A few collinear magnetic orders are tried wherever a moment survives, and the relaxation keeps the starting symmetry unless such an order lowers it. All this is at 0 K, for perfectly ordered crystals, without zero-point energy, spin–orbit coupling, a Hubbard U or long-range dispersion forces. Here r²SCAN relaxes each crystal first and searches its magnetic orders. r²SCAN0 then relaxes it again on a coarser k-mesh, and its energy is corrected to the usual mesh by the change that r²SCAN shows between the two. In HSE06, where we tested it, that leaves an error of about 2 meV per atom in an insulator, and up to 20 in a metal. Where both functionals give a crystal no moments and a gap of over 0.15 eV, and r²SCAN shows that the coarser mesh displaces its structure, that is corrected in the same way.", "caveats": ["r²SCAN0 is meant for wide gaps. In our tests, those that it put under 5 eV were 0.8 eV too wide on average."]}, "values": {"volume_Å3_per_atom": 13.33, "density_g_per_cm3": 7.22, "formation_energy_eV_per_atom": -2.22, "band_gap_eV": 4.03, "least_direct_gap_eV": 4.03, "magnetic_order": "none"}, "structure": {"cell": {"a": 7.301, "b": 7.551, "c": 10.602, "beta": 133.15}, "sites": [["W", "4e", 0.0327, 0.0321, 0.2817], ["W", "4e", 0.4675, 0.5291, 0.7167], ["O", "4e", 0.0266, 0.2399, 0.7439], ["O", "4e", 0.2192, -0.0003, 0.9954], ["O", "4e", 0.2288, 0.0277, 0.5048], ["O", "4e", 0.274, 0.5306, 0.2734], ["O", "4e", 0.274, 0.5304, 0.7747], ["O", "4e", 0.5099, 0.74, 0.2298]], "relaxed_in": "r²SCAN0", "starting_structure": "a measured one from the Crystallography Open Database", "before_relaxation": {"space_group": "P2_1/c", "cell": {"a": 7.306, "b": 7.54, "c": 10.527, "beta": 133.06}, "sites": [["W", "4e", 0.0269, 0.0353, 0.2807], ["W", "4e", 0.4606, 0.5269, 0.7141], ["O", "4e", 0.0219, 0.2432, 0.7318], ["O", "4e", 0.2088, 0.016, 0.9944], ["O", "4e", 0.2219, 0.0383, 0.5046], ["O", "4e", 0.2813, 0.5364, 0.2839], ["O", "4e", 0.2919, 0.535, 0.7894], ["O", "4e", 0.4992, 0.7395, 0.2152]]}}, "measured": ["Measured at an unlisted temperature: a = 7.306 Å, b = 7.540 Å, c = 10.527 Å and β = 133.06° (Loopstra and Rietveld, Acta Crystallographica B 25, 1420, 1969; COD 2106382). The relaxed volume is 0.6% larger. In the measured cell, the relaxed fractional coordinates put every atom within 0.15 Å of its measured place."], "notes_on_the_results": {"notes": ["Relaxed WO₃: space group P2_1/c, 32 atoms in the primitive cell, 13.33 Å³ per atom, 7.22 g/cm³", "Neighbours: W1 and W2 have 6 O at 1.74 to 2.16 Å [WO₆ octahedron, uneven bonds, angles 79 to 101°]. O1, O2, O3 and O6 have 2 W (1 at 1.74 to 1.76 and 1 at 2.08 to 2.16 Å) (162 to 168° apart). O4 and O5 have 2 W at 1.87 to 1.89 Å (161 to 163° apart). The shortest W–W distance is 3.71 Å.", "The strongest bonds, judged by their lengths, form a three-dimensional network, which would be layers without the W–O bonds of 2.16 Å or more.", "DFT ends in this structure both from the starting structure and from a learned potential's guess. Those two relaxations were in r²SCAN, from whose result r²SCAN0 went on.", "Formation energy: −2.220 eV per atom, from bcc W (space group Im-3m) and O₂ molecules.", "Magnetism: no moments.", "r²SCAN had relaxed the crystal to 13.41 Å³ per atom.", "Band gap (r²SCAN0): 4.03 eV, direct, at Γ. On this structure r²SCAN's gap is 2.13 eV, and direct. r²SCAN0 is meant for wide gaps. In our tests, those that it put under 5 eV were 0.8 eV too wide on average."]}, "run_times": {"this_calculation": ["The learned potential PET-MAD, first guess at the structure, which DFT may not use (32 atoms): 19 s on 4 vCPUs (Intel Xeon).", "r²SCAN single point, 4 runs (32 atoms): from 7 s (24 k-points, spin-polarised) to 20 s (96 k-points) on 16 vCPUs, summing to 53 s.", "r²SCAN single point (32 atoms, 16 k-points): 19 s on 4 vCPUs (Intel Xeon).", "r²SCAN relaxation, 2 runs (32 atoms, 3×3×3 k-mesh): 10 s (6 steps) and 35 s (9 steps) on 16 vCPUs (Intel Xeon).", "r²SCAN0 relaxation (32 atoms, 16 k-points, 7 steps): 3.2 min on 16 vCPUs (AMD EPYC).", "r²SCAN single point with band energies (32 atoms, 24 k-points, bands at 46 k-points): 15 s on 16 vCPUs (AMD EPYC).", "r²SCAN single point with band energies (32 atoms, 24 k-points, bands at 5 k-points): 17 s on 4 vCPUs (Intel Xeon).", "r²SCAN0 single point (32 atoms, 24 k-points): 60 s on 16 vCPUs (Intel Xeon).", "Together these used 1.7 vCPU-hours."]}}